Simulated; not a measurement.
{"formula": "C8H15N3O3S", "space_group": "P-1", "property": "electric field gradients and quadrupole couplings", "method": {"name": "r²SCAN+rVV10", "program": "dft", "known_error": "In our tests on 74 crystals, 83 quadrupole couplings of various elements lay typically 10% from the measured ones, and within 25% four times in five, though small ones can be far off."}, "notes": ["The gradients are for atoms at rest. Vzz is the tensor's principal value of largest size. A coupling is the size of eQVzz/h, for the isotope's tabulated quadrupole moment Q (Stone, IAEA, INDC(NDS)-0833, 2021). A site's number counts its element's sites in the structure's order.", "Our tests had no ²H, and no ¹⁴N in a molecule. Where water or a CH₃, NH₃ or NH₄ group turns, a measured coupling is an average, and can be far smaller.", "The remaining notes are on the crystal's structure and ground state.", "In a crystal of molecules, the gap in r²SCAN+rVV10 was typically 35 to 45% narrower than by G₀W₀ in our tests."], "caution": "Some of these results are doubtful; see the notes after them.", "structure": {"cell": {"a": 7.373, "b": 8.686, "c": 8.971, "alpha": 72.6, "beta": 85.48, "gamma": 76.1}, "sites": [["C", "2i", 0.0064, 0.0398, 0.2578], ["C", "2i", 0.0067, 0.821, 0.6734], ["C", "2i", 0.1096, 0.7967, 0.154], ["C", "2i", 0.1356, 0.0061, 0.7909], ["C", "2i", 0.1442, 0.3474, 0.4392], ["C", "2i", 0.1788, 0.2079, 0.363], ["C", "2i", 0.3207, 0.3844, 0.4835], ["C", "2i", 0.3384, 0.931, 0.7866], ["H", "2i", 0.09, 0.8431, 0.5653], ["H", "2i", 0.0612, 0.4588, 0.3587], ["H", "2i", 0.085, 0.7066, 0.7537], ["H", "2i", 0.0559, 0.3161, 0.5428], ["H", "2i", 0.1213, 0.6123, 0.0548], ["H", "2i", 0.1703, 0.1916, 0.8861], ["H", "2i", 0.2605, 0.2395, 0.255], ["H", "2i", 0.262, 0.0941, 0.4411], ["H", "2i", 0.336, 0.6224, 0.1165], ["H", "2i", 0.2875, 0.488, 0.5341], ["H", "2i", 0.3606, 0.8116, 0.7636], ["H", "2i", 0.4048, 0.9121, 0.8973], ["H", "2i", 0.409, 0.0119, 0.6955], ["H", "2i", 0.4108, 0.4169, 0.3819], ["H", "2i", 0.4019, 0.2781, 0.5703], ["O", "2i", 0.1579, 0.4316, 0.9367], ["O", "2i", 0.3943, 0.2479, 0.8899], ["O", "2i", 0.4214, 0.4996, 0.8571], ["N", "2i", 0.0752, 0.1414, 0.8492], ["N", "2i", 0.195, 0.6693, 0.104], ["N", "2i", 0.3249, 0.3939, 0.8944], ["S", "2i", 0.2209, 0.9102, 0.2302]], "relaxed_in": "r²SCAN+rVV10", "starting_structure": "a measured one from the Crystallography Open Database"}, "values": {"sites": {"C1": {"Vzz_1e21_V_per_m2": 2.25, "asymmetry": 0.83}, "C2": {"Vzz_1e21_V_per_m2": 1.24, "asymmetry": 0.6}, "C3": {"Vzz_1e21_V_per_m2": 1.32, "asymmetry": 0.76}, "C4": {"Vzz_1e21_V_per_m2": -2.39, "asymmetry": 0.46}, "C5": {"Vzz_1e21_V_per_m2": -0.48, "asymmetry": 0.86}, "C6": {"Vzz_1e21_V_per_m2": 0.54, "asymmetry": 0.57}, "C7": {"Vzz_1e21_V_per_m2": 0.54, "asymmetry": 0.66}, "C8": {"Vzz_1e21_V_per_m2": 1.25, "asymmetry": 0.46}, "H1": {"Vzz_1e21_V_per_m2": 2.69, "asymmetry": 0.04, "isotope": "2H", "quadrupole_coupling_size_MHz": 0.186, "highest_NQR_line_MHz": 0.141}, "H2": {"Vzz_1e21_V_per_m2": 2.73, "asymmetry": 0.03, "isotope": "2H", "quadrupole_coupling_size_MHz": 0.189, "highest_NQR_line_MHz": 0.143}, "H3": {"Vzz_1e21_V_per_m2": 2.61, "asymmetry": 0.04, "isotope": "2H", "quadrupole_coupling_size_MHz": 0.181, "highest_NQR_line_MHz": 0.137}, "H4": {"Vzz_1e21_V_per_m2": 2.75, "asymmetry": 0.03, "isotope": "2H", "quadrupole_coupling_size_MHz": 0.19, "highest_NQR_line_MHz": 0.144}, "H5": {"Vzz_1e21_V_per_m2": 3.31, "asymmetry": 0.16, "isotope": "2H", "quadrupole_coupling_size_MHz": 0.229, "highest_NQR_line_MHz": 0.18}, "H6": {"Vzz_1e21_V_per_m2": 2.78, "asymmetry": 0.15, "isotope": "2H", "quadrupole_coupling_size_MHz": 0.192, "highest_NQR_line_MHz": 0.151}, "H7": {"Vzz_1e21_V_per_m2": 2.7, "asymmetry": 0.02, "isotope": "2H", "quadrupole_coupling_size_MHz": 0.186, "highest_NQR_line_MHz": 0.141}, "H8": {"Vzz_1e21_V_per_m2": 2.7, "asymmetry": 0.03, "isotope": "2H", "quadrupole_coupling_size_MHz": 0.187, "highest_NQR_line_MHz": 0.141}, "H9": {"Vzz_1e21_V_per_m2": 2.98, "asymmetry": 0.19, "isotope": "2H", "quadrupole_coupling_size_MHz": 0.206, "highest_NQR_line_MHz": 0.164}, "H10": {"Vzz_1e21_V_per_m2": 2.8, "asymmetry": 0.02, "isotope": "2H", "quadrupole_coupling_size_MHz": 0.194, "highest_NQR_line_MHz": 0.146}, "H11": {"Vzz_1e21_V_per_m2": 2.76, "asymmetry": 0.05, "isotope": "2H", "quadrupole_coupling_size_MHz": 0.191, "highest_NQR_line_MHz": 0.145}, "H12": {"Vzz_1e21_V_per_m2": 2.7, "asymmetry": 0.04, "isotope": "2H", "quadrupole_coupling_size_MHz": 0.186, "highest_NQR_line_MHz": 0.142}, "H13": {"Vzz_1e21_V_per_m2": 2.79, "asymmetry": 0.04, "isotope": "2H", "quadrupole_coupling_size_MHz": 0.193, "highest_NQR_line_MHz": 0.146}, "H14": {"Vzz_1e21_V_per_m2": 2.75, "asymmetry": 0.02, "isotope": "2H", "quadrupole_coupling_size_MHz": 0.19, "highest_NQR_line_MHz": 0.144}, "H15": {"Vzz_1e21_V_per_m2": 2.82, "asymmetry": 0.03, "isotope": "2H", "quadrupole_coupling_size_MHz": 0.195, "highest_NQR_line_MHz": 0.148}, "O1": {"Vzz_1e21_V_per_m2": 21.5, "asymmetry": 0.83, "isotope": "17O", "quadrupole_coupling_size_MHz": 13.3, "highest_NQR_line_MHz": 3.62}, "O2": {"Vzz_1e21_V_per_m2": 21.5, "asymmetry": 0.75, "isotope": "17O", "quadrupole_coupling_size_MHz": 13.3, "highest_NQR_line_MHz": 3.66}, "O3": {"Vzz_1e21_V_per_m2": 21.1, "asymmetry": 0.86, "isotope": "17O", "quadrupole_coupling_size_MHz": 13.1, "highest_NQR_line_MHz": 3.54}, "N1": {"Vzz_1e21_V_per_m2": -5.68, "asymmetry": 0.58, "Vzz_axis": "at 89° to the line to its nearest atom, an H", "isotope": "14N", "quadrupole_coupling_size_MHz": 2.81, "highest_NQR_line_MHz": 2.51}, "N2": {"Vzz_1e21_V_per_m2": -7.25, "asymmetry": 0.53, "Vzz_axis": "at 89° to the line to its nearest atom, an H", "isotope": "14N", "quadrupole_coupling_size_MHz": 3.59, "highest_NQR_line_MHz": 3.17}, "N3": {"Vzz_1e21_V_per_m2": -0.22, "asymmetry": 0.62, "Vzz_axis": "at 89° to its shortest bond (to O)", "isotope": "14N", "quadrupole_coupling_size_MHz": 0.107, "highest_NQR_line_MHz": 0.097}, "S": {"Vzz_1e21_V_per_m2": 18.8, "asymmetry": 0.76, "isotope": "33S", "quadrupole_coupling_size_MHz": 31.6, "highest_NQR_line_MHz": 17.3}}}, "ground_state": {"method": "r²SCAN+rVV10", "program": "dft", "energy_above_hull_meV_per_atom": 269, "magnetic_order": "none"}, "notes_on_the_results": {"notes": ["By Löwdin's projections, N1's p orbital along the axis of Vzz holds 1.53 electrons, and the two across it 1.24 each on average; N2's p orbital along the axis of Vzz holds 1.62 electrons, and the two across it 1.29 each on average; N3's p orbital along the axis of Vzz holds 1.16 electrons, and the two across it 0.98 each on average. These counts move charge from anions to cations, so they compare only between sites with like neighbours, and to about 0.03 electron. In our tests such counts followed large changes of a gradient, but not always those of about 10%.", "Where the asymmetry is near 1, Vzz's sign and axis say little.", "The remaining notes are on the crystal's structure and ground state.", "Its volume ends 8% smaller than in the measured structure from which it began. The calculation leaves out thermal and zero-point expansion."]}, "run_times": {"this_property": ["r²SCAN+rVV10 single point with electric field gradients (60 atoms, 80 k-points): 19 s on 16 vCPUs (AMD EPYC).", "r²SCAN+rVV10 single point (60 atoms, 80 k-points): 40 s on 16 vCPUs (AMD EPYC).", "Together these used 16 vCPU-minutes."]}}